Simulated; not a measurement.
{"formula": "Ni5GaP", "space_group": "P4/mmm", "property": "electric field gradients and quadrupole couplings", "method": {"name": "r²SCAN", "program": "our DFT code", "known_error": "In our tests on 74 crystals, 83 quadrupole couplings of various elements lay typically 10% from the measured ones, and within 25% four times in five, though small ones can be far off."}, "notes": ["The gradients are for atoms at rest. Vzz is the tensor's principal value of largest size. A coupling is the size of eQVzz/h, for the isotope's tabulated quadrupole moment Q (Stone, IAEA, INDC(NDS)-0833, 2021). A site's number counts its element's sites in the structure's order."], "caution": "Some of these results are doubtful; see the notes after them.", "structure": {"cell": {"a": 3.576, "c": 6.159}, "sites": [["Ni", "1a", 0, 0, 0], ["Ni", "4i", 0, 0.5, 0.2882], ["Ga", "1c", 0.5, 0.5, 0], ["P", "1b", 0, 0, 0.5]], "relaxed_in": "r²SCAN", "starting_structure": "a calculated one, made by putting other elements into a structure from the Materials Project or the Crystallography Open Database and relaxing it with the learned potential PET-OMat"}, "values": {"sites": {"Ni1": {"Vzz_1e21_V_per_m2": -2.36, "asymmetry": 0.0, "isotope": "61Ni", "quadrupole_coupling_size_MHz": 9.24, "highest_NQR_line_MHz": 4.62}, "Ni2": {"Vzz_1e21_V_per_m2": 0.3, "asymmetry": 0.36, "isotope": "61Ni", "quadrupole_coupling_size_MHz": 1.18, "highest_NQR_line_MHz": 0.601}, "Ga": {"Vzz_1e21_V_per_m2": -1.07, "asymmetry": 0.0, "Vzz_axis": "along c", "isotope": "69Ga", "quadrupole_coupling_size_MHz": 4.43, "highest_NQR_line_MHz": 2.21}, "P": {"Vzz_1e21_V_per_m2": 1.57, "asymmetry": 0.0}}}, "ground_state": {"method": "r²SCAN", "program": "our DFT code", "energy_above_hull_meV_per_atom": 0, "magnetic_order": "none"}, "notes_on_the_results": {"notes": ["By Löwdin's projections, Ga's p orbital along the axis of Vzz holds 0.95 electrons, and the two across it 0.87 each on average. These counts move charge from anions to cations, so they compare only between sites with like neighbours, and to about 0.03 electron. In our tests an imbalance of under 0.2 electron followed the gradient poorly.", "The gradient at Ni1 and Ni2 is less sure than the known error says. In our repeats of gradients over 0.3 × 10²¹ V/m² that passed our other checks, our DFT code's and VASP's sizes differed by over a quarter at 17 of 48 sites of Ni and 12 of 44 of Ir, against 4% of all others.", "At Ni1, Ni2 and P, a coarser mesh of k-points may change the gradient by up to a quarter, or by 0.04 × 10²¹ V/m² where it is small."]}, "run_times": {"this_property": ["Our DFT code, r²SCAN single point with electric field gradients (7 atoms, 5,054 k-points): 15 s on 16 vCPUs (AMD EPYC).", "Our DFT code, r²SCAN single point with electric field gradients (7 atoms, 2,268 k-points): 25 s on 4 vCPUs (AMD EPYC).", "Our DFT code, r²SCAN single point (7 atoms, 1,152 k-points): 23 s on 4 vCPUs (AMD EPYC).", "Together these used 7.2 vCPU-minutes."]}}